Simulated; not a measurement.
{"formula": "La3CrAl3Ge2", "space_group": "P-62m", "property": "magnetic moments under pressure", "method": {"name": "r²SCAN, from cells of slightly less and more volume with the shape and atoms relaxed, at 0 K", "program": "dft", "known_error": "In our tests of r²SCAN on three strongly magnetic metals, the net moment's fall with pressure was within 12% of the measured one in two of them, but three times too small in YFe₂, and in 29 crystals whose d ln m/d ln V was 1 or more, another meta-GGA found no magnetic order in half, and typically differed by a factor of two in the rest."}, "notes": ["The remaining notes are on the crystal's structure and ground state.", "r²SCAN puts the magnetic metals Cr, Fe and Co too low in energy beside many of their compounds, so one that has been made can seem unstable, most of all where that element is among its competing phases.", "r²SCAN can give a metal moments that are too large, or that the real one lacks, and can choose the wrong order."], "caution": "The crystal's structure or ground state is in some doubt; see the notes after the results.", "values": {"log_moment_slope_with_log_volume": 0.77, "hydrostatic_bulk_modulus_GPa": 69.3}, "structure": {"cell": {"a": 7.286, "c": 4.481}, "sites": [["La", "3f", 0.4082, 0, 0], ["Cr", "1a", 0, 0, 0], ["Al", "3g", 0.7703, 0, 0.5], ["Ge", "2d", "1/3", "2/3", 0.5]], "relaxed_in": "r²SCAN", "starting_structure": "a calculated one from the Alexandria database"}, "ground_state": {"method": "r²SCAN", "program": "dft", "energy_above_hull_meV_per_atom": 44, "magnetic_order": "antiferromagnetic"}, "notes_on_the_results": {"notes": ["With 2% less and more volume (steps of 0.02 in ln V), and the shape and atoms relaxed, in the same magnetic order, the pressure changes by +1.44 and −1.33 GPa, which is a bulk modulus of 69.3 GPa. Each 1% of volume changes a by 0.41% and c by 0.18%.", "The integral of the spin density's size, which is 0.53 μB per atom, changes by −1.57% when squeezed and by +1.51% when stretched, so d ln m/d ln V is 0.77.", "The remaining notes are on the crystal's structure and ground state.", "In its magnetic order, a distortion shifts atoms by up to 0.04 Å, which is averaged out in the structure that is given."]}, "run_times": {"this_property": ["r²SCAN relaxation in a fixed cell, 5 runs (36 atoms, 147 k-points, spin-polarised): from 49 s (1 step) to 2.9 min (3 steps) on 16 vCPUs, summing to 8.2 min."]}}